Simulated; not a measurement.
{"material": "amorphous Sc₀.₉La₀.₁O₁.₅ on GaN", "family": "amorphous insulators on GaN and silicon carbide", "design": {"channel": "GaN", "host": "Sc", "guest": "La", "share": 0.1, "nitrogen": 0}, "what": "one periodic stack of amorphous Sc₀.₉La₀.₁O₁.₅ and GaN(0001), with two interfaces", "formula": "Ga120La4Sc40H18N120O75", "method": "Quenched from the melt with the learned potential PET-MAD, and partly relaxed in r²SCAN with the channel's inner planes held. The barriers use this stack's line-up, HSE06 edges for the channel, and dielectric-dependent PBE0 edges for the vibrating glass. The channel is two mirrored halves, whose backs are capped with hydrogen and face each other across a gap.", "check_against_measurements": {"summary": "Barriers for holes were compared with 18 photoemission values from three groups, mostly of simple oxides on GaN. A change of insulator within one group's values was 0.63 eV off, against 1.03 eV for predicting no change, but among the metal oxides alone it was hardly better than predicting no change. Barriers for electrons failed the same check (1.6 eV off, no better than no change), and oxynitrides, the interface's own dipole and the other properties are unchecked.", "properties": {"barrier for holes": {"bar": "missed, with an error in a change of 0.63 eV, where 0.5 was allowed and predicting no change gives 1.03", "least_change_taken_as_resolved": "0.65 eV"}}, "failed": {"barrier for electrons": "an error in a change of 1.63 eV, against a bar of 0.50 and 1.60 for predicting no change"}}, "known_limit": "Against 12 measured cases on GaN and SiC, ten of this method's conduction edges were within about 0.8 eV, as often high as low. MgO's was about 3 eV too low, and that of an oxide of Al and Ti 1.5 eV too high. So a change in the barrier for electrons between insulators was no better than predicting none.", "caveats": ["By our own rule, a cell is partly crystallised if its cations' strongest Bragg peak is over half a perfect crystal's. Glassy ones have 0.15 to 0.4 of it, and some lie between.", "The hybrid's gaps of these glasses can miss those of real films by about 2 eV either way. Silica's is 9.9 eV against a measured 8.9 (Afanas'ev and Stesmans, 2000), and MgO's barriers on GaN are 2.3 eV for holes and 0.1 for electrons, against a measured 1.2 and 2.8 (Supardan and colleagues, 2019)."], "quench_ps": 13.8, "partly_crystallised": false, "strongest_bragg_peak_of_the_cations": 0.372, "barriers_ev": {"electrons": 2.252, "holes": 0.474}, "r2scan_gap_at_one_k_point_ev": 2.284, "largest_force_left_ev_angstrom": 0.108, "structure_from_learned_potential": {"lattice_angstrom": [[9.567, 5.524, 0.0], [-9.567, 5.524, 0.0], [0.0, 0.0, 46.599]], "sites_fractional": [["Ga", 0.0031, 0.5039, 0.6017], ["Ga", 0.1691, 0.834, 0.6032], ["Ga", 0.0034, 0.0013, 0.6024], ["Ga", 0.1678, 0.3341, 0.6002], ["Ga", 0.3362, 0.6686, 0.6041], ["Ga", 0.3372, 0.1674, 0.6009], ["Ga", 0.5045, 0.5034, 0.6015], ["Ga", 0.6691, 0.8352, 0.6026], ["Ga", 0.5019, 0.9998, 0.6019], ["Ga", 0.6691, 0.336, 0.6011], ["Ga", 0.8374, 0.67, 0.6024], ["Ga", 0.8334, 0.1672, 0.6008], ["N", 0.1706, 0.6691, 0.5889], ["N", 0.3349, 0.9991, 0.5884], ["N", 0.1688, 0.1667, 0.588], ["N", 0.3361, 0.5033, 0.5886], ["N", 0.5023, 0.8335, 0.5888], ["N", 0.5028, 0.336, 0.5878], ["N", 0.6708, 0.6701, 0.5886], ["N", 0.8356, 0.0009, 0.5884], ["N", 0.6669, 0.167, 0.5878], ["N", 0.8369, 0.5037, 0.5881], ["N", 0.004, 0.835, 0.5887], ["N", 0.0004, 0.3353, 0.5882], ["Ga", 0.1677, 0.6674, 0.5468], ["Ga", 0.3333, 0.9994, 0.5464], ["Ga", 0.1667, 0.1662, 0.5462], ["Ga", 0.3341, 0.5012, 0.5465], ["Ga", 0.5001, 0.833, 0.5467], ["Ga", 0.5004, 0.3338, 0.5461], ["Ga", 0.6675, 0.6673, 0.5465], ["Ga", 0.8336, 0.9997, 0.5464], ["Ga", 0.6664, 0.1665, 0.5461], ["Ga", 0.834, 0.5007, 0.5463], ["Ga", 0.0008, 0.8334, 0.5467], ["Ga", 0.9999, 0.3338, 0.5461], ["N", 0.0, 0.5, 0.5326], ["N", 0.1667, 0.8333, 0.5326], ["N", 0.0, 0.0, 0.5326], ["N", 0.1667, 0.3333, 0.5326], ["N", 0.3333, 0.6667, 0.5326], ["N", 0.3333, 0.1667, 0.5326], ["N", 0.5, 0.5, 0.5326], ["N", 0.6667, 0.8333, 0.5326], ["N", 0.5, 0.0, 0.5326], ["N", 0.6667, 0.3333, 0.5326], ["N", 0.8333, 0.6667, 0.5326], ["N", 0.8333, 0.1667, 0.5326], ["Ga", 0.0, 0.5, 0.4906], ["Ga", 0.1667, 0.8333, 0.4906], ["Ga", 0.0, 0.0, 0.4906], ["Ga", 0.1667, 0.3333, 0.4906], ["Ga", 0.3333, 0.6667, 0.4906], ["Ga", 0.3333, 0.1667, 0.4906], ["Ga", 0.5, 0.5, 0.4906], ["Ga", 0.6667, 0.8333, 0.4906], ["Ga", 0.5, 0.0, 0.4906], ["Ga", 0.6667, 0.3333, 0.4906], ["Ga", 0.8333, 0.6667, 0.4906], ["Ga", 0.8333, 0.1667, 0.4906], ["N", 0.1667, 0.6667, 0.4769], ["N", 0.3333, 1.0, 0.4769], ["N", 0.1667, 0.1667, 0.4769], ["N", 0.3333, 0.5, 0.4769], ["N", 0.5, 0.8333, 0.4769], ["N", 0.5, 0.3333, 0.4769], ["N", 0.6667, 0.6667, 0.4769], ["N", 0.8333, 1.0, 0.4769], ["N", 0.6667, 0.1667, 0.4769], ["N", 0.8333, 0.5, 0.4769], ["N", 0.0, 0.8333, 0.4769], ["N", 1.0, 0.3333, 0.4769], ["Ga", 0.1667, 0.6667, 0.4349], ["Ga", 0.3333, 1.0, 0.4349], ["Ga", 0.1667, 0.1667, 0.4349], ["Ga", 0.3333, 0.5, 0.4349], ["Ga", 0.5, 0.8333, 0.4349], ["Ga", 0.5, 0.3333, 0.4349], ["Ga", 0.6667, 0.6667, 0.4349], ["Ga", 0.8333, 1.0, 0.4349], ["Ga", 0.6667, 0.1667, 0.4349], ["Ga", 0.8333, 0.5, 0.4349], ["Ga", 0.0, 0.8333, 0.4349], ["Ga", 1.0, 0.3333, 0.4349], ["N", 0.0, 0.5, 0.4212], ["N", 0.1667, 0.8333, 0.4212], ["N", 0.0, 0.0, 0.4212], ["N", 0.1667, 0.3333, 0.4212], ["N", 0.3333, 0.6667, 0.4212], ["N", 0.3333, 0.1667, 0.4212], ["N", 0.5, 0.5, 0.4212], ["N", 0.6667, 0.8333, 0.4212], ["N", 0.5, 0.0, 0.4212], ["N", 0.6667, 0.3333, 0.4212], ["N", 0.8333, 0.6667, 0.4212], ["N", 0.8333, 0.1667, 0.4212], ["Ga", 0.0, 0.5, 0.3792], ["Ga", 0.1667, 0.8333, 0.3792], ["Ga", 0.0, 0.0, 0.3792], ["Ga", 0.1667, 0.3333, 0.3792], ["Ga", 0.3333, 0.6667, 0.3792], ["Ga", 0.3333, 0.1667, 0.3792], ["Ga", 0.5, 0.5, 0.3792], ["Ga", 0.6667, 0.8333, 0.3792], ["Ga", 0.5, 0.0, 0.3792], ["Ga", 0.6667, 0.3333, 0.3792], ["Ga", 0.8333, 0.6667, 0.3792], ["Ga", 0.8333, 0.1667, 0.3792], ["N", 0.1667, 0.6667, 0.3654], ["N", 0.3333, 1.0, 0.3654], ["N", 0.1667, 0.1667, 0.3654], ["N", 0.3333, 0.5, 0.3654], ["N", 0.5, 0.8333, 0.3654], ["N", 0.5, 0.3333, 0.3654], ["N", 0.6667, 0.6667, 0.3654], ["N", 0.8333, 1.0, 0.3654], ["N", 0.6667, 0.1667, 0.3654], ["N", 0.8333, 0.5, 0.3654], ["N", 0.0, 0.8333, 0.3654], ["N", 1.0, 0.3333, 0.3654], ["H", 0.3333, 1.0, 0.3435], ["H", 0.1667, 0.1667, 0.3435], ["H", 0.3333, 0.5, 0.3435], ["H", 0.5, 0.8333, 0.3435], ["H", 0.6667, 0.6667, 0.3435], ["H", 0.6667, 0.1667, 0.3435], ["H", 0.8333, 0.5, 0.3435], ["H", 0.0, 0.8333, 0.3435], ["H", 1.0, 0.3333, 0.3435], ["Ga", 0.0009, 0.4949, 0.9998], ["Ga", 0.1729, 0.8366, 0.9993], ["Ga", 0.0032, 0.9972, 0.9993], ["Ga", 0.1643, 0.3268, 0.9998], ["Ga", 0.3362, 0.6693, 0.0068], ["Ga", 0.3363, 0.1644, 0.9982], ["Ga", 0.505, 0.5009, 0.0069], ["Ga", 0.6645, 0.827, 0.0001], ["Ga", 0.5027, 0.0026, 0.9975], ["Ga", 0.6698, 0.333, 0.998], ["Ga", 0.8406, 0.6655, 0.9996], ["Ga", 0.8337, 0.1622, 0.9986], ["N", 0.1671, 0.6653, 0.0134], ["N", 0.3383, 0.0016, 0.0136], ["N", 0.1704, 0.1645, 0.0136], ["N", 0.3347, 0.499, 0.0129], ["N", 0.5016, 0.8362, 0.0141], ["N", 0.5021, 0.332, 0.0132], ["N", 0.6728, 0.6644, 0.0147], ["N", 0.8336, 0.9954, 0.013], ["N", 0.669, 0.1669, 0.0127], ["N", 0.8351, 0.4968, 0.0137], ["N", 0.0045, 0.8323, 0.014], ["N", 0.0004, 0.3286, 0.0141], ["Ga", 0.1645, 0.6667, 0.0562], ["Ga", 0.3343, 0.0003, 0.0552], ["Ga", 0.1671, 0.1654, 0.0553], ["Ga", 0.3318, 0.4982, 0.0571], ["Ga", 0.5021, 0.8365, 0.0564], ["Ga", 0.5003, 0.3306, 0.0561], ["Ga", 0.6697, 0.6684, 0.0567], ["Ga", 0.8344, 0.0005, 0.0551], ["Ga", 0.6673, 0.1668, 0.0548], ["Ga", 0.833, 0.4993, 0.0554], ["Ga", 0.0008, 0.8337, 0.0555], ["Ga", 0.9991, 0.3321, 0.0556], ["N", 0.0, 0.5, 0.0695], ["N", 0.1667, 0.8333, 0.0695], ["N", 0.0, 0.0, 0.0695], ["N", 0.1667, 0.3333, 0.0695], ["N", 0.3333, 0.6667, 0.0695], ["N", 0.3333, 0.1667, 0.0695], ["N", 0.5, 0.5, 0.0695], ["N", 0.6667, 0.8333, 0.0695], ["N", 0.5, 0.0, 0.0695], ["N", 0.6667, 0.3333, 0.0695], ["N", 0.8333, 0.6667, 0.0695], ["N", 0.8333, 0.1667, 0.0695], ["Ga", 0.0, 0.5, 0.1115], ["Ga", 0.1667, 0.8333, 0.1115], ["Ga", 0.0, 0.0, 0.1115], ["Ga", 0.1667, 0.3333, 0.1115], ["Ga", 0.3333, 0.6667, 0.1115], ["Ga", 0.3333, 0.1667, 0.1115], ["Ga", 0.5, 0.5, 0.1115], ["Ga", 0.6667, 0.8333, 0.1115], ["Ga", 0.5, 0.0, 0.1115], ["Ga", 0.6667, 0.3333, 0.1115], ["Ga", 0.8333, 0.6667, 0.1115], ["Ga", 0.8333, 0.1667, 0.1115], ["N", 0.1667, 0.6667, 0.1252], ["N", 0.3333, 1.0, 0.1252], ["N", 0.1667, 0.1667, 0.1252], ["N", 0.3333, 0.5, 0.1252], ["N", 0.5, 0.8333, 0.1252], ["N", 0.5, 0.3333, 0.1252], ["N", 0.6667, 0.6667, 0.1252], ["N", 0.8333, 1.0, 0.1252], ["N", 0.6667, 0.1667, 0.1252], ["N", 0.8333, 0.5, 0.1252], ["N", 0.0, 0.8333, 0.1252], ["N", 1.0, 0.3333, 0.1252], ["Ga", 0.1667, 0.6667, 0.1672], ["Ga", 0.3333, 1.0, 0.1672], ["Ga", 0.1667, 0.1667, 0.1672], ["Ga", 0.3333, 0.5, 0.1672], ["Ga", 0.5, 0.8333, 0.1672], ["Ga", 0.5, 0.3333, 0.1672], ["Ga", 0.6667, 0.6667, 0.1672], ["Ga", 0.8333, 1.0, 0.1672], ["Ga", 0.6667, 0.1667, 0.1672], ["Ga", 0.8333, 0.5, 0.1672], ["Ga", 0.0, 0.8333, 0.1672], ["Ga", 1.0, 0.3333, 0.1672], ["N", 0.0, 0.5, 0.1809], ["N", 0.1667, 0.8333, 0.1809], ["N", 0.0, 0.0, 0.1809], ["N", 0.1667, 0.3333, 0.1809], ["N", 0.3333, 0.6667, 0.1809], ["N", 0.3333, 0.1667, 0.1809], ["N", 0.5, 0.5, 0.1809], ["N", 0.6667, 0.8333, 0.1809], ["N", 0.5, 0.0, 0.1809], ["N", 0.6667, 0.3333, 0.1809], ["N", 0.8333, 0.6667, 0.1809], ["N", 0.8333, 0.1667, 0.1809], ["Ga", 0.0, 0.5, 0.2229], ["Ga", 0.1667, 0.8333, 0.2229], ["Ga", 0.0, 0.0, 0.2229], ["Ga", 0.1667, 0.3333, 0.2229], ["Ga", 0.3333, 0.6667, 0.2229], ["Ga", 0.3333, 0.1667, 0.2229], ["Ga", 0.5, 0.5, 0.2229], ["Ga", 0.6667, 0.8333, 0.2229], ["Ga", 0.5, 0.0, 0.2229], ["Ga", 0.6667, 0.3333, 0.2229], ["Ga", 0.8333, 0.6667, 0.2229], ["Ga", 0.8333, 0.1667, 0.2229], ["N", 0.1667, 0.6667, 0.2367], ["N", 0.3333, 1.0, 0.2367], ["N", 0.1667, 0.1667, 0.2367], ["N", 0.3333, 0.5, 0.2367], ["N", 0.5, 0.8333, 0.2367], ["N", 0.5, 0.3333, 0.2367], ["N", 0.6667, 0.6667, 0.2367], ["N", 0.8333, 1.0, 0.2367], ["N", 0.6667, 0.1667, 0.2367], ["N", 0.8333, 0.5, 0.2367], ["N", 0.0, 0.8333, 0.2367], ["N", 1.0, 0.3333, 0.2367], ["H", 0.3333, 1.0, 0.2586], ["H", 0.1667, 0.1667, 0.2586], ["H", 0.3333, 0.5, 0.2586], ["H", 0.5, 0.8333, 0.2586], ["H", 0.6667, 0.6667, 0.2586], ["H", 0.6667, 0.1667, 0.2586], ["H", 0.8333, 0.5, 0.2586], ["H", 0.0, 0.8333, 0.2586], ["H", 1.0, 0.3333, 0.2586], ["O", 0.1342, 0.6611, 0.749], ["Sc", 0.1549, 0.3483, 0.7194], ["Sc", 0.8559, 0.4127, 0.8351], ["Sc", 0.0184, 0.2516, 0.8718], ["Sc", 0.3351, 0.3358, 0.6572], ["O", 0.8153, 0.3277, 0.6892], ["O", 0.4846, 0.879, 0.7564], ["O", 0.044, 0.5975, 0.8568], ["Sc", 0.0529, 0.7117, 0.8197], ["O", 0.67, 0.1856, 0.7402], ["O", 0.1666, 0.3303, 0.6399], ["Sc", 0.4905, 0.0018, 0.725], ["O", 0.2968, 0.4951, 0.7456], ["O", 0.8914, 0.8239, 0.9037], ["Sc", 0.6488, 0.3481, 0.7193], ["La", 0.5227, 0.7463, 0.7957], ["Sc", 0.8008, 0.3094, 0.7744], ["O", 0.9619, 0.816, 0.7391], ["O", 0.1443, 0.4828, 0.6901], ["Sc", 0.1716, 0.6467, 0.8903], ["O", 0.1342, 0.3394, 0.7951], ["O", 0.7147, 0.4997, 0.906], ["O", 0.8297, 0.1499, 0.9587], ["O", 0.3644, 0.3546, 0.9153], ["O", 0.7483, 0.8788, 0.812], ["Sc", 0.8467, 0.0067, 0.6648], ["O", 0.8386, 0.6691, 0.6426], ["O", 0.6949, 0.3336, 0.8053], ["O", 0.8024, 0.5626, 0.8407], ["O", 0.1581, 0.1602, 0.7453], ["O", 0.8439, 0.3237, 0.9163], ["Sc", 0.9299, 0.9044, 0.8217], ["O", 0.4909, 0.3499, 0.7394], ["Sc", 0.8241, 0.1629, 0.7194], ["O", 0.0239, 0.1528, 0.9086], ["O", 0.6959, 0.5168, 0.6922], ["O", 0.8366, 0.8419, 0.6881], ["O", 0.925, 0.7552, 0.7957], ["Sc", 0.1913, 0.1796, 0.9368], ["O", 0.1955, 0.8823, 0.7973], ["Sc", 0.0032, 0.3254, 0.937], ["O", 0.508, 0.0142, 0.9585], ["Sc", 0.6636, 0.1744, 0.6633], ["Sc", 0.8775, 0.6496, 0.8792], ["Sc", 0.7894, 0.8293, 0.731], ["O", 0.0073, 0.669, 0.6886], ["O", 0.9887, 0.9864, 0.6419], ["O", 0.8679, 0.6675, 0.9608], ["O", 0.8264, 0.1619, 0.795], ["Sc", 0.1446, 0.5074, 0.7757], ["O", 0.002, 0.4777, 0.961], ["O", 0.6688, 0.3446, 0.9583], ["Sc", 0.2918, 0.823, 0.7694], ["Sc", 0.0267, 0.823, 0.9382], ["O", 0.4878, 0.5183, 0.8077], ["O", 0.6692, 0.8353, 0.6432], ["O", 0.3155, 0.8538, 0.8986], ["Sc", 0.474, 0.5264, 0.7277], ["O", 0.3461, 0.174, 0.6405], ["O", 0.5601, 0.9288, 0.84], ["O", 0.6302, 0.7826, 0.9631], ["O", 0.8564, 0.2488, 0.8534], ["Sc", 0.4882, 0.8729, 0.8794], ["Sc", 0.5049, 0.8212, 0.6698], ["La", 0.7026, 0.5445, 0.7924], ["Sc", 0.3095, 0.1661, 0.7216], ["O", 0.9771, 0.1852, 0.691], ["O", 0.3404, 0.6879, 0.6437], ["O", 0.5111, 0.165, 0.9113], ["O", 0.1723, 0.8391, 0.6438], ["O", 0.0109, 0.5096, 0.6422], ["O", 0.3495, 0.1741, 0.9587], ["Sc", 0.0385, 0.9841, 0.8827], ["Sc", 0.9674, 0.6411, 0.7314], ["O", 0.6495, 0.9893, 0.9056], ["O", 0.1316, 0.4401, 0.9007], ["O", 0.5374, 0.6798, 0.6945], ["O", 0.832, 0.1654, 0.6412], ["O", 0.9392, 0.0514, 0.8534], ["Sc", 0.0203, 0.8565, 0.67], ["Sc", 0.6656, 0.655, 0.667], ["O", 0.9738, 0.4964, 0.7991], ["O", 0.3128, 0.0024, 0.7446], ["O", 0.1766, 0.0088, 0.9136], ["O", 0.0687, 0.0587, 0.7969], ["Sc", 0.8369, 0.5036, 0.6648], ["O", 0.5054, 0.0042, 0.642], ["Sc", 0.1831, 0.666, 0.6711], ["O", 0.2834, 0.6762, 0.797], ["Sc", 0.3384, 0.0117, 0.6654], ["O", 0.0179, 0.8393, 0.8528], ["O", 0.3197, 0.3429, 0.6989], ["O", 0.6907, 0.3402, 0.6402], ["Sc", 0.5357, 0.342, 0.9248], ["O", 0.8413, 0.0181, 0.7435], ["Sc", 0.3165, 0.4632, 0.888], ["Sc", 0.0118, 0.3398, 0.6624], ["O", 0.1949, 0.8515, 0.9602], ["O", 0.7995, 0.4732, 0.7487], ["O", 0.358, 0.8505, 0.6908], ["Sc", 0.7615, 0.0557, 0.8322], ["O", 0.1547, 0.3121, 0.9609], ["O", 0.4984, 0.1581, 0.6939], ["O", 0.3769, 0.6615, 0.8801], ["O", 0.0112, 0.6587, 0.9119], ["La", 0.785, 0.9264, 0.933], ["Sc", 0.8513, 0.4953, 0.9361], ["Sc", 0.9856, 0.1601, 0.7739], ["O", 0.6682, 0.0137, 0.6912], ["La", 0.2953, 0.3058, 0.8113], ["O", 0.1899, 0.0134, 0.6895], ["Sc", 0.1115, 0.9536, 0.7668], ["Sc", 0.67, 0.1529, 0.9305], ["O", 0.2192, 0.3244, 0.8568], ["Sc", 0.348, 0.9941, 0.9314], ["O", 0.9828, 0.3157, 0.7464], ["O", 0.6327, 0.6703, 0.7534], ["O", 0.0125, 0.9896, 0.9597], ["O", 0.5051, 0.5037, 0.6414]]}, "structure_after_r2scan": {"lattice_angstrom": [[9.567, 5.524, 0.0], [-9.567, 5.524, 0.0], [0.0, 0.0, 46.599]], "sites_fractional": [["Ga", 0.9997, 0.5048, 0.602], ["Ga", 0.1652, 0.8346, 0.6036], ["Ga", 0.9992, 0.0015, 0.6027], ["Ga", 0.1639, 0.3346, 0.6005], ["Ga", 0.3324, 0.6692, 0.6044], ["Ga", 0.3335, 0.1686, 0.6012], ["Ga", 0.5005, 0.5036, 0.602], ["Ga", 0.665, 0.8356, 0.6029], ["Ga", 0.4979, 0.0005, 0.6021], ["Ga", 0.6659, 0.3367, 0.6012], ["Ga", 0.8334, 0.6703, 0.6026], ["Ga", 0.8297, 0.1676, 0.6011], ["N", 0.1674, 0.6699, 0.5891], ["N", 0.3312, 0.0, 0.5886], ["N", 0.165, 0.1673, 0.5881], ["N", 0.3327, 0.5037, 0.5888], ["N", 0.4987, 0.8341, 0.5889], ["N", 0.4997, 0.3368, 0.5879], ["N", 0.6669, 0.6703, 0.5888], ["N", 0.8319, 0.0013, 0.5886], ["N", 0.6636, 0.1676, 0.5879], ["N", 0.8338, 0.5044, 0.5882], ["N", 0.0003, 0.8353, 0.5888], ["N", 0.9969, 0.3359, 0.5883], ["Ga", 0.1674, 0.6675, 0.547], ["Ga", 0.3328, 0.9995, 0.5467], ["Ga", 0.1662, 0.1663, 0.5464], ["Ga", 0.3337, 0.5014, 0.5468], ["Ga", 0.4997, 0.8331, 0.547], ["Ga", 0.5001, 0.334, 0.5463], ["Ga", 0.667, 0.6673, 0.5468], ["Ga", 0.8331, 0.9998, 0.5467], ["Ga", 0.666, 0.1665, 0.5463], ["Ga", 0.8337, 0.5009, 0.5465], ["Ga", 0.0004, 0.8335, 0.5469], ["Ga", 0.9995, 0.3339, 0.5463], ["N", 0.0, 0.5, 0.5326], ["N", 0.1667, 0.8333, 0.5326], ["N", 0.0, 0.0, 0.5326], ["N", 0.1667, 0.3333, 0.5326], ["N", 0.3333, 0.6667, 0.5326], ["N", 0.3333, 0.1667, 0.5326], ["N", 0.5, 0.5, 0.5326], ["N", 0.6667, 0.8333, 0.5326], ["N", 0.5, 0.0, 0.5326], ["N", 0.6667, 0.3333, 0.5326], ["N", 0.8333, 0.6667, 0.5326], ["N", 0.8333, 0.1667, 0.5326], ["Ga", 0.0, 0.5, 0.4906], ["Ga", 0.1667, 0.8333, 0.4906], ["Ga", 0.0, 0.0, 0.4906], ["Ga", 0.1667, 0.3333, 0.4906], ["Ga", 0.3333, 0.6667, 0.4906], ["Ga", 0.3333, 0.1667, 0.4906], ["Ga", 0.5, 0.5, 0.4906], ["Ga", 0.6667, 0.8333, 0.4906], ["Ga", 0.5, 0.0, 0.4906], ["Ga", 0.6667, 0.3333, 0.4906], ["Ga", 0.8333, 0.6667, 0.4906], ["Ga", 0.8333, 0.1667, 0.4906], ["N", 0.1667, 0.6667, 0.4769], ["N", 0.3333, 1.0, 0.4769], ["N", 0.1667, 0.1667, 0.4769], ["N", 0.3333, 0.5, 0.4769], ["N", 0.5, 0.8333, 0.4769], ["N", 0.5, 0.3333, 0.4769], ["N", 0.6667, 0.6667, 0.4769], ["N", 0.8333, 1.0, 0.4769], ["N", 0.6667, 0.1667, 0.4769], ["N", 0.8333, 0.5, 0.4769], ["N", 0.0, 0.8333, 0.4769], ["N", 1.0, 0.3333, 0.4769], ["Ga", 0.1667, 0.6667, 0.4349], ["Ga", 0.3333, 1.0, 0.4349], ["Ga", 0.1667, 0.1667, 0.4349], ["Ga", 0.3333, 0.5, 0.4349], ["Ga", 0.5, 0.8333, 0.4349], ["Ga", 0.5, 0.3333, 0.4349], ["Ga", 0.6667, 0.6667, 0.4349], ["Ga", 0.8333, 1.0, 0.4349], ["Ga", 0.6667, 0.1667, 0.4349], ["Ga", 0.8333, 0.5, 0.4349], ["Ga", 0.0, 0.8333, 0.4349], ["Ga", 1.0, 0.3333, 0.4349], ["N", 0.0, 0.5, 0.4212], ["N", 0.1667, 0.8333, 0.4212], ["N", 0.0, 0.0, 0.4212], ["N", 0.1667, 0.3333, 0.4212], ["N", 0.3333, 0.6667, 0.4212], ["N", 0.3333, 0.1667, 0.4212], ["N", 0.5, 0.5, 0.4212], ["N", 0.6667, 0.8333, 0.4212], ["N", 0.5, 0.0, 0.4212], ["N", 0.6667, 0.3333, 0.4212], ["N", 0.8333, 0.6667, 0.4212], ["N", 0.8333, 0.1667, 0.4212], ["Ga", 0.0, 0.5, 0.3792], ["Ga", 0.1667, 0.8333, 0.3792], ["Ga", 0.0, 0.0, 0.3792], ["Ga", 0.1667, 0.3333, 0.3792], ["Ga", 0.3333, 0.6667, 0.3792], ["Ga", 0.3333, 0.1667, 0.3792], ["Ga", 0.5, 0.5, 0.3792], ["Ga", 0.6667, 0.8333, 0.3792], ["Ga", 0.5, 0.0, 0.3792], ["Ga", 0.6667, 0.3333, 0.3792], ["Ga", 0.8333, 0.6667, 0.3792], ["Ga", 0.8333, 0.1667, 0.3792], ["N", 0.1667, 0.6667, 0.3654], ["N", 0.3333, 1.0, 0.3654], ["N", 0.1667, 0.1667, 0.3654], ["N", 0.3333, 0.5, 0.3654], ["N", 0.5, 0.8333, 0.3654], ["N", 0.5, 0.3333, 0.3654], ["N", 0.6667, 0.6667, 0.3654], ["N", 0.8333, 1.0, 0.3654], ["N", 0.6667, 0.1667, 0.3654], ["N", 0.8333, 0.5, 0.3654], ["N", 0.0, 0.8333, 0.3654], ["N", 1.0, 0.3333, 0.3654], ["H", 0.3333, 1.0, 0.3435], ["H", 0.1667, 0.1667, 0.3435], ["H", 0.3333, 0.5, 0.3435], ["H", 0.5, 0.8333, 0.3435], ["H", 0.6667, 0.6667, 0.3435], ["H", 0.6667, 0.1667, 0.3435], ["H", 0.8333, 0.5, 0.3435], ["H", 0.0, 0.8333, 0.3435], ["H", 1.0, 0.3333, 0.3435], ["Ga", 0.9987, 0.4936, 0.9994], ["Ga", 0.1706, 0.8361, 0.999], ["Ga", 0.0001, 0.9958, 0.9989], ["Ga", 0.1611, 0.3251, 0.9995], ["Ga", 0.3358, 0.6693, 0.006], ["Ga", 0.3333, 0.1636, 0.9979], ["Ga", 0.5042, 0.5017, 0.0063], ["Ga", 0.6622, 0.8258, 0.9998], ["Ga", 0.5001, 0.0025, 0.9973], ["Ga", 0.6675, 0.3327, 0.9978], ["Ga", 0.8388, 0.6648, 0.9994], ["Ga", 0.8307, 0.1611, 0.9983], ["N", 0.1661, 0.6646, 0.0131], ["N", 0.3359, 0.0012, 0.0136], ["N", 0.1677, 0.1633, 0.0135], ["N", 0.3328, 0.4982, 0.0129], ["N", 0.5004, 0.8364, 0.0141], ["N", 0.4998, 0.3319, 0.0131], ["N", 0.6719, 0.6645, 0.0148], ["N", 0.8313, 0.9948, 0.0129], ["N", 0.6669, 0.1668, 0.0127], ["N", 0.8334, 0.496, 0.0136], ["N", 0.0029, 0.8318, 0.0139], ["N", 0.9979, 0.3274, 0.0139], ["Ga", 0.1643, 0.6667, 0.0558], ["Ga", 0.334, 0.0003, 0.055], ["Ga", 0.1667, 0.1652, 0.055], ["Ga", 0.3316, 0.4982, 0.0567], ["Ga", 0.5019, 0.8365, 0.0561], ["Ga", 0.5001, 0.3306, 0.0557], ["Ga", 0.6697, 0.6682, 0.0565], ["Ga", 0.8342, 0.0004, 0.0548], ["Ga", 0.6671, 0.1668, 0.0546], ["Ga", 0.8328, 0.4992, 0.0551], ["Ga", 0.0006, 0.8337, 0.0552], ["Ga", 0.9987, 0.3319, 0.0553], ["N", 0.0, 0.5, 0.0695], ["N", 0.1667, 0.8333, 0.0695], ["N", 0.0, 0.0, 0.0695], ["N", 0.1667, 0.3333, 0.0695], ["N", 0.3333, 0.6667, 0.0695], ["N", 0.3333, 0.1667, 0.0695], ["N", 0.5, 0.5, 0.0695], ["N", 0.6667, 0.8333, 0.0695], ["N", 0.5, 0.0, 0.0695], ["N", 0.6667, 0.3333, 0.0695], ["N", 0.8333, 0.6667, 0.0695], ["N", 0.8333, 0.1667, 0.0695], ["Ga", 0.0, 0.5, 0.1115], ["Ga", 0.1667, 0.8333, 0.1115], ["Ga", 0.0, 0.0, 0.1115], ["Ga", 0.1667, 0.3333, 0.1115], ["Ga", 0.3333, 0.6667, 0.1115], ["Ga", 0.3333, 0.1667, 0.1115], ["Ga", 0.5, 0.5, 0.1115], ["Ga", 0.6667, 0.8333, 0.1115], ["Ga", 0.5, 0.0, 0.1115], ["Ga", 0.6667, 0.3333, 0.1115], ["Ga", 0.8333, 0.6667, 0.1115], ["Ga", 0.8333, 0.1667, 0.1115], ["N", 0.1667, 0.6667, 0.1252], ["N", 0.3333, 1.0, 0.1252], ["N", 0.1667, 0.1667, 0.1252], ["N", 0.3333, 0.5, 0.1252], ["N", 0.5, 0.8333, 0.1252], ["N", 0.5, 0.3333, 0.1252], ["N", 0.6667, 0.6667, 0.1252], ["N", 0.8333, 1.0, 0.1252], ["N", 0.6667, 0.1667, 0.1252], ["N", 0.8333, 0.5, 0.1252], ["N", 0.0, 0.8333, 0.1252], ["N", 1.0, 0.3333, 0.1252], ["Ga", 0.1667, 0.6667, 0.1672], ["Ga", 0.3333, 1.0, 0.1672], ["Ga", 0.1667, 0.1667, 0.1672], ["Ga", 0.3333, 0.5, 0.1672], ["Ga", 0.5, 0.8333, 0.1672], ["Ga", 0.5, 0.3333, 0.1672], ["Ga", 0.6667, 0.6667, 0.1672], ["Ga", 0.8333, 1.0, 0.1672], ["Ga", 0.6667, 0.1667, 0.1672], ["Ga", 0.8333, 0.5, 0.1672], ["Ga", 0.0, 0.8333, 0.1672], ["Ga", 1.0, 0.3333, 0.1672], ["N", 0.0, 0.5, 0.1809], ["N", 0.1667, 0.8333, 0.1809], ["N", 0.0, 0.0, 0.1809], ["N", 0.1667, 0.3333, 0.1809], ["N", 0.3333, 0.6667, 0.1809], ["N", 0.3333, 0.1667, 0.1809], ["N", 0.5, 0.5, 0.1809], ["N", 0.6667, 0.8333, 0.1809], ["N", 0.5, 0.0, 0.1809], ["N", 0.6667, 0.3333, 0.1809], ["N", 0.8333, 0.6667, 0.1809], ["N", 0.8333, 0.1667, 0.1809], ["Ga", 0.0, 0.5, 0.2229], ["Ga", 0.1667, 0.8333, 0.2229], ["Ga", 0.0, 0.0, 0.2229], ["Ga", 0.1667, 0.3333, 0.2229], ["Ga", 0.3333, 0.6667, 0.2229], ["Ga", 0.3333, 0.1667, 0.2229], ["Ga", 0.5, 0.5, 0.2229], ["Ga", 0.6667, 0.8333, 0.2229], ["Ga", 0.5, 0.0, 0.2229], ["Ga", 0.6667, 0.3333, 0.2229], ["Ga", 0.8333, 0.6667, 0.2229], ["Ga", 0.8333, 0.1667, 0.2229], ["N", 0.1667, 0.6667, 0.2367], ["N", 0.3333, 1.0, 0.2367], ["N", 0.1667, 0.1667, 0.2367], ["N", 0.3333, 0.5, 0.2367], ["N", 0.5, 0.8333, 0.2367], ["N", 0.5, 0.3333, 0.2367], ["N", 0.6667, 0.6667, 0.2367], ["N", 0.8333, 1.0, 0.2367], ["N", 0.6667, 0.1667, 0.2367], ["N", 0.8333, 0.5, 0.2367], ["N", 0.0, 0.8333, 0.2367], ["N", 1.0, 0.3333, 0.2367], ["H", 0.3333, 1.0, 0.2586], ["H", 0.1667, 0.1667, 0.2586], ["H", 0.3333, 0.5, 0.2586], ["H", 0.5, 0.8333, 0.2586], ["H", 0.6667, 0.6667, 0.2586], ["H", 0.6667, 0.1667, 0.2586], ["H", 0.8333, 0.5, 0.2586], ["H", 0.0, 0.8333, 0.2586], ["H", 1.0, 0.3333, 0.2586], ["O", 0.114, 0.6589, 0.7491], ["Sc", 0.1401, 0.3465, 0.7198], ["Sc", 0.8381, 0.4102, 0.8353], ["Sc", 0.0015, 0.2468, 0.8719], ["Sc", 0.326, 0.3369, 0.6578], ["O", 0.8048, 0.3281, 0.6892], ["O", 0.4656, 0.8746, 0.756], ["O", 0.0286, 0.5953, 0.8569], ["Sc", 0.0429, 0.7093, 0.819], ["O", 0.6554, 0.1843, 0.74], ["O", 0.1587, 0.3318, 0.6401], ["Sc", 0.4763, 0.0009, 0.7251], ["O", 0.2806, 0.4939, 0.7463], ["O", 0.883, 0.8227, 0.9039], ["Sc", 0.6357, 0.3477, 0.7192], ["La", 0.5039, 0.7454, 0.7959], ["Sc", 0.7832, 0.3063, 0.7747], ["O", 0.9434, 0.8147, 0.7392], ["O", 0.1323, 0.4836, 0.6906], ["Sc", 0.1579, 0.6408, 0.8901], ["O", 0.1144, 0.3362, 0.795], ["O", 0.7056, 0.4962, 0.9064], ["O", 0.8207, 0.1453, 0.9587], ["O", 0.3538, 0.35, 0.9148], ["O", 0.7309, 0.8721, 0.8129], ["Sc", 0.8379, 0.0079, 0.6651], ["O", 0.8297, 0.6691, 0.6426], ["O", 0.6786, 0.3314, 0.8056], ["O", 0.7856, 0.5608, 0.8413], ["O", 0.1435, 0.158, 0.7455], ["O", 0.8345, 0.3186, 0.9162], ["Sc", 0.913, 0.8986, 0.8221], ["O", 0.4774, 0.35, 0.7388], ["Sc", 0.8105, 0.1636, 0.7193], ["O", 0.0122, 0.1485, 0.9091], ["O", 0.6893, 0.5188, 0.6924], ["O", 0.8268, 0.8427, 0.6879], ["O", 0.9115, 0.7513, 0.7962], ["Sc", 0.1831, 0.1768, 0.9362], ["O", 0.1802, 0.884, 0.7968], ["Sc", 0.9942, 0.3202, 0.9367], ["O", 0.4993, 0.0117, 0.9585], ["Sc", 0.6537, 0.1748, 0.6634], ["Sc", 0.8684, 0.6486, 0.8789], ["Sc", 0.7701, 0.8272, 0.7305], ["O", 0.9979, 0.6706, 0.6886], ["O", 0.9793, 0.9868, 0.6419], ["O", 0.8612, 0.6639, 0.9609], ["O", 0.807, 0.1557, 0.7948], ["Sc", 0.1257, 0.5056, 0.7757], ["O", 0.9933, 0.4729, 0.9609], ["O", 0.6603, 0.3422, 0.9583], ["Sc", 0.2735, 0.822, 0.7688], ["Sc", 0.0176, 0.8199, 0.9378], ["O", 0.4699, 0.5166, 0.8072], ["O", 0.6602, 0.8355, 0.6432], ["O", 0.3036, 0.8477, 0.8992], ["Sc", 0.4583, 0.5265, 0.7283], ["O", 0.3383, 0.1761, 0.6407], ["O", 0.5427, 0.9226, 0.84], ["O", 0.6217, 0.7739, 0.9632], ["O", 0.842, 0.246, 0.8529], ["Sc", 0.4741, 0.8665, 0.8794], ["Sc", 0.4964, 0.8225, 0.67], ["La", 0.6873, 0.5442, 0.7925], ["Sc", 0.2959, 0.1656, 0.7218], ["O", 0.9662, 0.1866, 0.6913], ["O", 0.3319, 0.6889, 0.6439], ["O", 0.5017, 0.1626, 0.9113], ["O", 0.1636, 0.8402, 0.6439], ["O", 0.0033, 0.5108, 0.6423], ["O", 0.3414, 0.1728, 0.9586], ["Sc", 0.0287, 0.9831, 0.8822], ["Sc", 0.948, 0.6396, 0.7312], ["O", 0.6382, 0.9837, 0.9055], ["O", 0.1182, 0.4348, 0.9004], ["O", 0.5315, 0.6825, 0.6951], ["O", 0.824, 0.1666, 0.6413], ["O", 0.9238, 0.0465, 0.854], ["Sc", 0.0104, 0.857, 0.6704], ["Sc", 0.6575, 0.656, 0.6672], ["O", 0.9564, 0.4928, 0.7994], ["O", 0.2986, 0.0008, 0.7442], ["O", 0.1671, 0.0056, 0.9133], ["O", 0.0471, 0.0537, 0.7968], ["Sc", 0.829, 0.5043, 0.665], ["O", 0.4967, 0.0049, 0.642], ["Sc", 0.1741, 0.6674, 0.6717], ["O", 0.2607, 0.6765, 0.7974], ["Sc", 0.3291, 0.0134, 0.6654], ["O", 0.0071, 0.8373, 0.8529], ["O", 0.3059, 0.3434, 0.6993], ["O", 0.6836, 0.3413, 0.6402], ["Sc", 0.5262, 0.3402, 0.9246], ["O", 0.8267, 0.0171, 0.7428], ["Sc", 0.3024, 0.457, 0.8876], ["Sc", 0.0031, 0.3409, 0.6625], ["O", 0.1865, 0.8498, 0.9601], ["O", 0.7837, 0.4707, 0.749], ["O", 0.3486, 0.852, 0.6906], ["Sc", 0.7447, 0.0513, 0.8323], ["O", 0.1472, 0.3092, 0.9608], ["O", 0.4879, 0.159, 0.6937], ["O", 0.3631, 0.6554, 0.8801], ["O", 0.0009, 0.6547, 0.912], ["La", 0.7754, 0.923, 0.9326], ["Sc", 0.8425, 0.4915, 0.9359], ["Sc", 0.9665, 0.1564, 0.7739], ["O", 0.6584, 0.0145, 0.6907], ["La", 0.2771, 0.3041, 0.8105], ["O", 0.1803, 0.0152, 0.6893], ["Sc", 0.0938, 0.9523, 0.7666], ["Sc", 0.6596, 0.1484, 0.9301], ["O", 0.2016, 0.317, 0.8571], ["Sc", 0.3382, 0.9907, 0.9309], ["O", 0.9675, 0.3141, 0.7466], ["O", 0.6165, 0.67, 0.7539], ["O", 0.0035, 0.9863, 0.9596], ["O", 0.4967, 0.5041, 0.6418]]}, "definitions": "The barrier for holes is the channel's valence edge less the insulator's, and that for electrons is the insulator's conduction edge less the channel's. By our own rule, the glass's valence edge passes over one filled level for every 20 anions, which in oxides usually puts it 0.2 to 0.7 eV under the highest, and with nitrogen can put it further. Its conduction edge passes over up to as many empty levels that are spread over fewer than ten atoms.", "run_times": ["r²SCAN and HSE06 on the channel's crystal (4 atoms): 11 s on 16 vCPUs (Intel Xeon).", "melt, quench and vibrations of the glass with PET-MAD, 6 runs (105 atoms): 1,519 to 2,033 s each on 4 vCPUs (AMD EPYC).", "r²SCAN relaxation of the glass in the DFT code, 6 runs (105 atoms): 124 to 227 s each on 16 vCPUs (AMD EPYC).", "levels of the glass in the DFT code, once with HSE06 and twice with dielectric-dependent PBE0, 6 runs (105 atoms): 222 to 394 s each on 16 vCPUs (AMD EPYC).", "melt and quench of the insulator on the channel with PET-MAD, 10 runs (287 atoms): 1,074 to 1,671 s each on 16 vCPUs (AMD EPYC, Intel Xeon).", "r²SCAN relaxation of the stack in the DFT code, 10 runs (377 atoms): 368 to 923 s each on 16 vCPUs (Intel Xeon)."]}